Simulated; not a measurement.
{"formula": "C6HCl6N", "space_group": "Pbcm", "property": "electric field gradients and quadrupole couplings", "method": {"name": "r²SCAN+rVV10", "program": "dft", "known_error": "In our tests on 74 crystals, 83 quadrupole couplings of various elements lay typically 10% from the measured ones, and within 25% four times in five, though small ones can be far off."}, "notes": ["The gradients are for atoms at rest. Vzz is the tensor's principal value of largest size. A coupling is the size of eQVzz/h, for the isotope's tabulated quadrupole moment Q (Stone, IAEA, INDC(NDS)-0833, 2021). A site's number counts its element's sites in the structure's order.", "Our tests had no ²H, and no ¹⁴N in a molecule. Where water or a CH₃, NH₃ or NH₄ group turns, a measured coupling is an average, and can be far smaller.", "The remaining notes are on the crystal's structure and ground state.", "In a crystal of molecules, the gap in r²SCAN+rVV10 was typically 35 to 45% narrower than by G₀W₀ in our tests."], "caution": "Some of these results are doubtful; see the notes after them.", "structure": {"cell": {"a": 8.214, "b": 16.797, "c": 7.023}, "sites": [["C", "4d", 0.0735, 0.1381, 0.25], ["C", "4d", 0.0865, 0.0026, 0.25], ["C", "4d", 0.2427, 0.1452, 0.25], ["C", "4d", 0.2578, 0.0015, 0.25], ["C", "4d", 0.3333, 0.0756, 0.25], ["C", "4d", 0.3578, 0.9257, 0.25], ["H", "4d", 0.4645, 0.0798, 0.25], ["N", "4d", 0, 0.0685, 0.25], ["Cl", "4d", 0.0287, 0.4164, 0.25], ["Cl", "4d", 0.0477, 0.7214, 0.25], ["Cl", "4d", 0.3384, 0.2358, 0.25], ["Cl", "4d", 0.4283, 0.4447, 0.25], ["Cl", "8e", 0.3139, 0.6326, 0.5428]], "relaxed_in": "r²SCAN+rVV10", "starting_structure": "a measured one from the Crystallography Open Database"}, "values": {"sites": {"C1": {"Vzz_1e21_V_per_m2": -2.1, "asymmetry": 0.45}, "C2": {"Vzz_1e21_V_per_m2": -2.13, "asymmetry": 0.57}, "C3": {"Vzz_1e21_V_per_m2": -2.65, "asymmetry": 0.82}, "C4": {"Vzz_1e21_V_per_m2": -1.41, "asymmetry": 0.26}, "C5": {"Vzz_1e21_V_per_m2": 3.32, "asymmetry": 0.31}, "C6": {"Vzz_1e21_V_per_m2": -2.69, "asymmetry": 0.02}, "H": {"Vzz_1e21_V_per_m2": 2.81, "asymmetry": 0.07, "isotope": "2H", "quadrupole_coupling_size_MHz": 0.194, "highest_NQR_line_MHz": 0.149}, "N": {"Vzz_1e21_V_per_m2": -9.39, "asymmetry": 0.02, "isotope": "14N", "quadrupole_coupling_size_MHz": 4.64, "highest_NQR_line_MHz": 3.51}, "Cl1": {"Vzz_1e21_V_per_m2": 35.7, "asymmetry": 0.2, "Vzz_axis": "towards a neighbouring C", "isotope": "35Cl", "quadrupole_coupling_size_MHz": 70.4, "highest_NQR_line_MHz": 35.4}, "Cl2": {"Vzz_1e21_V_per_m2": 35.3, "asymmetry": 0.19, "Vzz_axis": "towards a neighbouring C", "isotope": "35Cl", "quadrupole_coupling_size_MHz": 69.8, "highest_NQR_line_MHz": 35.1}, "Cl3": {"Vzz_1e21_V_per_m2": 37.4, "asymmetry": 0.12, "Vzz_axis": "towards a neighbouring C", "isotope": "35Cl", "quadrupole_coupling_size_MHz": 73.9, "highest_NQR_line_MHz": 37.0}, "Cl4": {"Vzz_1e21_V_per_m2": 39.5, "asymmetry": 0.01, "Vzz_axis": "towards a neighbouring C", "isotope": "35Cl", "quadrupole_coupling_size_MHz": 78.1, "highest_NQR_line_MHz": 39.0}, "Cl5": {"Vzz_1e21_V_per_m2": 39.8, "asymmetry": 0.04, "Vzz_axis": "towards a neighbouring C", "isotope": "35Cl", "quadrupole_coupling_size_MHz": 78.7, "highest_NQR_line_MHz": 39.4}}}, "ground_state": {"method": "r²SCAN+rVV10", "program": "dft", "energy_above_hull_meV_per_atom": 133, "magnetic_order": "none"}, "notes_on_the_results": {"notes": ["By Löwdin's projections, Cl3's p orbital along the axis of Vzz holds 1.24 electrons, and the two across it 1.93 each on average; Cl4's p orbital along the axis of Vzz holds 1.23 electrons, and the two across it 1.94 each on average; Cl5's p orbital along the axis of Vzz holds 1.22 electrons, and the two across it 1.94 each on average. These counts move charge from anions to cations, so they compare only between sites with like neighbours, and to about 0.03 electron. In our tests such counts followed large changes of a gradient, but not always those of about 10%.", "Where the asymmetry is near 1, Vzz's sign and axis say little.", "The remaining notes are on the crystal's structure and ground state.", "Its volume ends 6% smaller than in the measured structure from which it began. The calculation leaves out thermal and zero-point expansion."]}, "run_times": {"this_property": ["r²SCAN+rVV10 single point with electric field gradients (56 atoms, 48 k-points): 28 s on 16 vCPUs (Intel Xeon).", "r²SCAN+rVV10 single point (56 atoms, 48 k-points): 48 s on 16 vCPUs (Intel Xeon).", "Together these used 20 vCPU-minutes."]}}